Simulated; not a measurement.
{"formula": "Ba4BiIr3O12", "space_group": "C2/m", "property": "magnetic moments under pressure", "method": {"name": "r²SCAN, from cells of slightly less and more volume with the shape and atoms relaxed, at 0 K", "program": "dft", "known_error": "In our tests of r²SCAN on three strongly magnetic metals, the net moment's fall with pressure was within 12% of the measured one in two of them, but three times too small in YFe₂, and in 29 crystals whose d ln m/d ln V was 1 or more, another meta-GGA found no magnetic order in half, and typically differed by a factor of two in the rest."}, "notes": ["The remaining notes are on the crystal's structure and ground state.", "The ground state's band edges weren't searched for again with spin–orbit coupling, so its gap with that may be too wide. The ground state's two gaps alone don't show whether spin–orbit coupling has inverted the bands.", "Without a U, r²SCAN can turn an insulating oxide or halide with moments into a metal.", "The magnetic orders were compared without spin–orbit coupling, which is strong on Ir, and can change which is lowest.", "r²SCAN can give a metal moments that are too large, or that the real one lacks, and can choose the wrong order."], "caution": "Some of these results are doubtful; see the notes after them.", "structure": {"cell": {"a": 10.283, "b": 5.903, "c": 29.777, "beta": 93.54}, "sites": [["Ba", "4i", -0.0078, 0, 0.2837], ["Ba", "4i", 0.0008, 0, 0.1297], ["Ba", "4i", 0.3238, 0, 0.9514], ["Ba", "4i", 0.3315, 0, 0.7964], ["Ba", "4i", 0.3323, 0, 0.5369], ["Ba", "4i", 0.343, 0, 0.3825], ["Bi", "2a", 0, 0, 0], ["Bi", "4i", 0.3289, 0, 0.667], ["Ir", "2c", 0, 0, 0.5], ["Ir", "4i", 0.0147, 0, 0.4153], ["Ir", "4i", 0.3185, 0, 0.2516], ["Ir", "4i", 0.3344, 0, 0.1667], ["Ir", "4i", 0.3482, 0, 0.0819], ["O", "4i", 0.1264, 0, 0.6338], ["O", "4i", 0.1628, 0, 0.4649], ["O", "4i", 0.1739, 0, 0.2024], ["O", "4i", 0.2072, 0, 0.0336], ["O", "4i", 0.4548, 0, 0.2988], ["O", "4i", 0.4961, 0, 0.1317], ["O", "8j", 0.058, 0.265, 0.9492], ["O", "8j", 0.0763, 0.2273, 0.5455], ["O", "8j", 0.0951, 0.2652, 0.7883], ["O", "8j", 0.1071, 0.235, 0.3845], ["O", "8j", 0.2243, 0.2409, 0.2825], ["O", "8j", 0.2402, 0.2703, 0.8789]], "relaxed_in": "r²SCAN", "starting_structure": "a measured one from the Crystallography Open Database"}, "values": {"log_moment_slope_with_log_volume": 1.64, "hydrostatic_bulk_modulus_GPa": 108}, "ground_state": {"method": "r²SCAN", "program": "dft", "energy_above_hull_meV_per_atom": 1, "magnetic_order": "antiferromagnetic", "kind_of_order_is_decided_in_this_method": false}, "notes_on_the_results": {"notes": ["With 2% less and more volume (steps of 0.02 in ln V), and the shape and atoms relaxed, in the same magnetic order, the pressure changes by +2.28 and −2.05 GPa, which is a bulk modulus of 108 GPa. Each 1% of volume changes a by 0.42%, b by 0.38% and c by 0.21%, and the angles too.", "The integral of the spin density's size, which is 0.12 μB per atom, changes by −3.29% when squeezed and by +3.29% when stretched, so d ln m/d ln V is 1.64.", "Its elastic constants didn't settle whether the structure is mechanically stable, and these results are for it with its symmetry kept.", "Spin–orbit coupling may invert the bands, and these values, which leave it out, could then be far off.", "The remaining notes are on the crystal's structure and ground state.", "The magnetic order is undecided, since the lowest states are too close to rank with confidence."]}, "run_times": {"this_property": ["r²SCAN relaxation in a fixed cell, 4 runs (120 atoms, 75 k-points, spin-polarised): from 5.3 min (1 step) to 21 min (7 steps) on 16 vCPUs (AMD EPYC), summing to 58 min.", "r²SCAN relaxation in a fixed cell, 3 runs (120 atoms, 75 k-points, spin-polarised): from 14 min to 21 min (both of those: 7 steps) on 32 vCPUs (AMD EPYC), summing to 51 min.", "Together these used 43 vCPU-hours."]}}